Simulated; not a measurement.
{"property": "XPS core-level shifts at a defect", "host": "crystalline InGaZnO₄, with Ga and Zn ordered in rows", "formula": "InGaZnO4", "space_group": "P2/m", "defect": "Al on a site of Ga next to an interstitial F", "symbol": "Al_Ga–F_i(-1)", "charge": -1, "series": ["Core-level shifts of Al in crystalline InGaZnO₄, with Ga and Zn ordered in rows", "Core-level shifts of F in crystalline InGaZnO₄, with Ga and Zn ordered in rows", "Core-level shifts of the host's atoms around a guest on a site of Ga next to an interstitial F in crystalline InGaZnO₄, with Ga and Zn ordered in rows"], "method": "Every value is calculated by DFT, and not measured, in the plane-wave PAW program VASP 6.6.1. The cell has 168 sites, on a lattice from r²SCAN in our DFT code, with one mean-value k-point, a cutoff of 410 eV, a finer grid for the density than usual and the PAW files Al_GW, F, Ga_d_GW, In_d, O and Zn. The start is the lowest state of this charge in an earlier search of many sites, shapes and spins, in r²SCAN and HSE06. Its relaxation is in the meta-GGA r²SCAN, as a closed shell. That state's bonds, charges and core levels are used to choose at most three atoms, within 5.5 Å of the defect. On that structure, r²SCAN, the screened hybrid HSE06 and the GGA PBEsol give each one's binding energy as the difference of two total energies (ΔSCF), without and with a whole core hole. Its electron leaves the cell, the valence electrons relax, and the atoms and the other core electrons are held. The hole has no spin, and there is no spin–orbit coupling. Such an energy holds a constant of the PAW file, so only its shift is given, from a reference in the same supercell. Our own code aligns each cell with the perfect one by its far atoms' core levels, and takes out the potential of a charged defect's images, as Kumagai and Oba's point charges (Phys. Rev. B 89, 195205) in the crystal's calculated static permittivity. Bader charges are from critic2, with the smooth valence density summed in the whole density's basins, so they can differ from all-electron ones. The warm-ups start from neutral atoms' density, which in a charged cell draws a harmless warning from VASP's mixer (BRMIX).", "definitions": "A positive shift is to a higher binding energy. It's that between two peaks of one sample, with one Fermi level, in the limit of few defects. A defect that moves the Fermi level also moves all the peaks together, which isn't counted. A charged defect's own potential is counted, with no screening by free carriers or by a nearby defect of the other sign. The initial-state part is from the Kohn–Sham core level in the ground state, and the screening part is the rest, which is negative where the electrons screen the hole better than at the reference. The final state is the one that an SCF with a closed shell reached, and there are no satellites, widths or intensities. Few atoms lie beside a dilute defect, so a shift doesn't show that its peak could be seen. A small v is a vacancy.", "lab_check": "This method missed its lab check, whose mark was a mean miss of 25%. On 36 shifts of a host's atom with one or two known bonds changed, r²SCAN's mean miss was 0.63 eV, or 56% of the measured shifts' mean size (59% in HSE06 and 52% in PBEsol). Of the 34 that were measured at 0.3 eV or more, it gave 33 the right sign and 1 almost no shift, but it gave the smaller shift of Si–H in silicon the wrong sign. All are lines of O, C, Si, Ge or As, so no metal's line was checked, and none was measured at a lone defect in a bulk crystal. They are of the same bond at a surface, at an interface or in a film, where its strain, screening and charge differ. Our shift was too large in 13 of the 14 where our defect was charged (mostly O–H), and too small in 15 of the 22 where it was neutral. On 6 shifts between two forms of a guest, mostly in heavily doped or implanted samples, r²SCAN's mean miss was 2.55 eV (89%), with every sign right. Most of that miss is from two shifts in SiO₂ between forms of opposite charge, which it made about 2.5 times too large.", "known_error": "In our tests in r²SCAN, a cell about twice as large moved 35 shifts at 16 charged defects by a mean 0.02 eV (1.5% of their mean size) and at most 0.08, and 12 shifts at 6 neutral ones by a mean 0.04 eV (6%) and at most 0.15, at a deep defect in silicon. A cutoff of 600 eV with harder PAW files for the light elements moved 20 shifts by a mean 0.01 eV (0.7%). Like atoms' core levels in the perfect cells differ by up to 0.04 eV, and mostly by under 0.01, so a shift of under 0.1 eV means little. Searching 61 defects again, with three times the random moves, found a lower state at 7 of their 183 stable charges (4%).", "notes": ["In our tests on a few gas molecules, the frozen core of this PAW file for Al put two Al 2p shifts a mean 0.15 eV (12%) off all-electron ΔSCF's in PySCF."], "lines": [{"line": "Al 2p", "atom": "Al1", "which": "the defect's own Al", "neighbours_in_r²SCAN": "1 F at 1.82 Å and 5 O at 1.87 to 2.09 Å", "Bader_charge_in_r²SCAN_e": 2.52, "against": "the line of Al_Ga(0) in the same crystal", "shift_eV": {"r²SCAN": -0.27, "HSE06": -0.3, "PBEsol": -0.29}, "agreement_between_methods": "The three methods agree on the sign. They span 0.03 eV, or 10% of their mean size.", "parts_in_r²SCAN_eV": {"initial_state": -0.29, "screening": 0.02}, "alignment_and_images_included_in_r²SCAN_eV": -0.24, "reference_sites_in_r²SCAN": [{"neighbours": "5 O at 1.80 to 2.08 Å", "Bader_charge_e": 2.5}]}, {"line": "F 1s", "atom": "F2", "which": "the defect's own F", "neighbours_in_r²SCAN": "1 Al at 1.82 Å, 2 Zn at 2.00 Å and 2 O at 2.27 Å", "Bader_charge_in_r²SCAN_e": -0.84, "against": "the line of F_O(+1) in the same crystal", "shift_eV": {"r²SCAN": -1.82, "HSE06": -1.9, "PBEsol": -1.58}, "agreement_between_methods": "The three methods agree on the sign. They span 0.32 eV, or 18% of their mean size.", "parts_in_r²SCAN_eV": {"initial_state": -2.43, "screening": 0.61}, "alignment_and_images_included_in_r²SCAN_eV": -0.52, "reference_sites_in_r²SCAN": [{"neighbours": "1 Zn at 2.15 Å, 3 In at 2.29 to 2.31 Å and 1 O at 2.78 Å", "Bader_charge_e": -0.81}]}, {"line": "O 1s", "atom": "O4", "which": "the O whose bonds the defect changes most, or one of several such, which is on or near a site of its own, 1.9 Å from the nearest part of the defect", "neighbours_in_r²SCAN": "1 Ga at 1.81 Å, 1 Al at 1.90 Å, 2 Zn at 2.18 Å and 1 F at 2.27 Å", "Bader_charge_in_r²SCAN_e": -1.41, "against": "the line of O on the same kind of site in the perfect crystal", "shift_eV": {"r²SCAN": -1.04, "HSE06": -1.07, "PBEsol": -1.0}, "shift_from_the_mean_line_of_all_its_sites_eV": {"r²SCAN": -0.77, "HSE06": -0.8, "PBEsol": -0.73}, "agreement_between_methods": "The three methods agree on the sign. They span 0.07 eV, or 7% of their mean size.", "parts_in_r²SCAN_eV": {"initial_state": -1.23, "screening": 0.19}, "alignment_and_images_included_in_r²SCAN_eV": -0.25, "reference_sites_in_r²SCAN": [{"share": 0.25, "neighbours": "2 Ga at 1.88 to 2.15 Å and 2 Zn at 1.97 to 1.98 Å", "Bader_charge_e": -1.3, "shift_from_the_mean_eV": 0.07}, {"is_this_atom's": true, "share": 0.25, "neighbours": "2 Ga at 1.89 to 1.90 Å and 2 Zn at 1.99 to 2.34 Å", "Bader_charge_e": -1.3, "shift_from_the_mean_eV": 0.27}, {"share": 0.25, "neighbours": "1 Zn at 1.98 Å and 3 In at 2.15 to 2.17 Å", "Bader_charge_e": -1.28, "shift_from_the_mean_eV": -0.24}, {"share": 0.25, "neighbours": "1 Ga at 1.94 Å and 3 In at 2.21 to 2.23 Å", "Bader_charge_e": -1.3, "shift_from_the_mean_eV": -0.1}]}], "structure_in_r²SCAN": {"shape": "One Al lies on a 5-fold site of Ga, with 1 F at 1.82 Å and 5 O at 1.87 to 2.09 Å. One F lies between the sites, with 1 Al at 1.82 Å, 2 Zn at 2.00 Å and 6 O at 2.27 to 2.52 Å. Those two atoms are 1.82 Å apart.", "largest_force_eV_per_Å": 0.03, "triplet_above_the_closed_shell_at_this_structure_and_k_point_eV": 2.57, "nearest_and_most_shifted_atoms": {"columns": "atom, x, y and z (Å from the defect's middle), Bader charge (e), and initial-state shift (eV; Al 2p, F 1s, Ga 2p, In 3d, O 1s and Zn 2p) from its own site in the perfect crystal, or for one of the defect's own atoms from its reference", "rows": ["Al1 0.756 0.437 -0.257 +2.52 -0.29", "F2 -0.756 -0.437 0.257 -0.84 -2.43", "O3 2.359 1.367 -0.535 -1.42 -0.60", "O4 -0.652 1.683 -0.541 -1.41 -1.23", "O5 1.127 -1.411 -0.541 -1.40 -1.22", "O6 0.936 0.542 1.652 -1.38 -0.61", "Zn7 -0.787 -2.375 -0.230 +1.38 -0.58", "Zn8 -2.453 0.497 -0.238 +1.38 -0.59", "O9 0.825 0.474 -2.350 -1.37 -0.54", "O10 -2.652 -1.542 -0.655 -1.31 -0.82", "O11 -2.495 0.544 1.780 -1.26 -0.40", "O12 -0.776 -2.438 1.794 -1.26 -0.37", "Ga13 2.432 1.406 -2.634 +1.92 -0.27", "Zn14 -0.830 1.496 -2.707 +1.34 -0.46", "In15 -0.784 1.448 2.731 +1.93 -0.18", "Zn16 0.881 -1.468 -2.716 +1.34 -0.47", "O17 2.609 -2.416 -2.499 -1.31 -0.58"]}, "references": {"Al_Ga(0)": "One Al lies on a 5-fold site of Ga, with 5 O at 1.80 to 2.08 Å.", "F_O(+1)": "One F lies on a 4-fold site of O, with 1 Zn at 2.15 Å, 3 In at 2.29 to 2.31 Å and 1 O at 2.78 Å. The site of O that holds F is of kind 3 of 4, which has 1 Zn at 1.98 Å and 3 In at 2.15 to 2.17 Å in the perfect crystal."}, "primitive_cell_Å": ["6.6346 0.0248 0.0275", "-1.6479 2.8543 0.0000", "1.6985 0.9806 8.6074"], "supercell_matrix": [[-2, -3, 1], [0, 3, -1], [-1, -3, -1]], "nearest_image_Å": 13.2}, "run_times": ["r²SCAN relaxation in VASP, with core levels and a triplet's single point, 3 runs (168 to 169 atoms): 2,204 to 3,416 s each on 16 vCPUs (AMD EPYC, Intel Xeon).", "r²SCAN relaxation of the perfect cell in VASP, with core levels (168 atoms): 1,183 s on 16 vCPUs (AMD EPYC).", "r²SCAN single point in VASP, and its Bader charges in critic2, 4 runs (168 to 169 atoms): 750 to 781 s each on 16 vCPUs (AMD EPYC).", "r²SCAN single points without a core hole and with each, in VASP, from a semilocal warm-up, 4 runs (168 to 169 atoms): 1,199 to 3,005 s each on 16 vCPUs (AMD EPYC).", "HSE06 single point without a core hole, in VASP, from a semilocal warm-up, 4 runs (168 to 169 atoms): 2,772 to 4,202 s each on 16 vCPUs (AMD EPYC, Intel Xeon).", "HSE06 single point with a core hole, in VASP, from a semilocal warm-up, 9 runs (168 to 169 atoms): 2,747 to 3,412 s each on 16 vCPUs (AMD EPYC, Intel Xeon).", "PBEsol single points without a core hole and with each, in VASP, from a semilocal warm-up, 4 runs (168 to 169 atoms): 424 to 3,202 s each on 16 vCPUs (AMD EPYC).", "PBEsol single point without a core hole, in VASP, from a semilocal warm-up (168 atoms): 293 s on 16 vCPUs (AMD EPYC)."]}